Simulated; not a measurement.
{"formula": "Er2HfS5", "space_group": "Pnma", "property": "point defect", "of": {"defect": "Nb on Hf's site"}, "method": {"name": "r²SCAN supercell at one k-point, searched from several starting structures in PBEsol, corrected for its size, and set against HSE06's band edges", "program": "VASP 6.6.1, with our DFT code for the band edges and the permittivity, and pydefect 0.10.1 for the correction"}, "notes": ["Charges from +1 to −1 were calculated, in a supercell of 64 atoms whose images lie 10.5 Å apart. There, at one mean-value k-point, away from Γ, VASP relaxed eleven defect structures with PBEsol, and then, with r²SCAN, the best at each charge that the defect held. A relaxation stops, often at its first step in the second functional, once it is predicted to gain under 4 meV more in the first or 8 meV in the second, and that gain is counted. One that runs out of steps may have up to 50 meV left. The size correction (after Kumagai and Oba) uses a static permittivity of 16.8 to 19.1 by axis.", "Where Nb has a partly filled d or f shell, its levels are less sure, since r²SCAN misplaces such a shell.", "The remaining notes are on the crystal's structure and ground state.", "Er is calculated as trivalent, with its 4f electrons held in the core, so their moment and levels are left out. Its PAW file is pslibrary's, regenerated with an added f projector that was set by agreement with VASP.", "The gap in r²SCAN is typically 20 to 30% too narrow, by our tests.", "The ground state's values with spin–orbit coupling are our DFT code's without it, plus the changes that VASP finds in r²SCAN, since our DFT code can't add it with our PAW files that hold 4f electrons in the core."], "caution": "Some of these results are doubtful; see the notes after them.", "structure": {"cell": {"a": 11.498, "b": 7.657, "c": 7.207}, "sites": [["Er", "8d", 0.1793, 0.003, 0.0191], ["Hf", "4c", 0.4951, 0.25, 0.0757], ["S", "4c", 0.2078, 0.25, 0.3081], ["S", "4c", 0.3193, 0.25, 0.8299], ["S", "4c", 0.497, 0.25, 0.4485], ["S", "8d", 0.0956, 0.036, 0.6598]], "relaxed_in": "r²SCAN", "starting_structure": "a calculated one from the Materials Project"}, "values": {"host_band_gap_eV": 2.08, "stable_charges": [1, 0, -1], "transition_levels": [{"charges": "+1/0", "above_valence_band_eV": 1.29, "below_conduction_band_eV": 0.79, "kind": "electron localised at the defect"}, {"charges": "0/-1", "above_valence_band_eV": null, "below_conduction_band_eV": null}], "formation_energy_with_fermi_level_at_valence_band_top_eV": {"+1": -0.6, "0": 0.69, "-1": 2.49}, "formation_energy_with_fermi_level_in_mid_gap_eV": 0.44, "growth_for_these_energies": {"favours_the_defect": "most", "chemical_potentials_from_elements_at_0_K_eV": {"Nb": -2.5, "Hf": -4.27}, "in_equilibrium_with": ["the phases into which the crystal would decompose, in its place", "solid HfS₂ from the Materials Project", "solid NbS₂ from the Materials Project"]}, "unpaired_electrons": {"+1": 0, "0": 1, "-1": 2}, "capture_of_a_carrier": {"charge_before": 0, "captures": "hole", "zero_phonon_line_eV": 1.29, "relaxation_energy_eV": 0.25, "mean_phonon_energy_meV": 30, "huang_rhys_factor": 8.3, "classical_barrier_to_nonradiative_capture_eV": 1.08, "emission_peak_if_radiative_eV": 1.04, "emission_width_at_300_K_eV": 0.28}}, "ground_state": {"method": "r²SCAN", "program": "our DFT code", "energy_above_hull_meV_per_atom": 25, "magnetic_order_without_4f_moments": "none"}, "notes_on_the_results": {"notes": ["Aligned by the mean electrostatic potential, HSE06's valence-band top lies 0.35 eV below r²SCAN's, and its conduction-band bottom 0.12 eV above r²SCAN's, whose gap is 1.60 eV with the supercell's settings. These values leave out spin–orbit coupling, which narrows the ground state's gap by 0.05 eV. The 4f electrons of Er are held in the core, so any band edge, level or trapping that they would bring is left out. Unless it is said below, a deep level stays put while those edges move, so its depth changes by that edge's shift.", "At the level (+1/0) the electron is localised on a single Nb (one with 7 S neighbours). Its energy is taken from the orbital that it fills, in the distorted cell with that orbital empty, since r²SCAN would spread it out, and moves with the conduction-band bottom from r²SCAN to HSE06. The level (0/−1) isn't settled, since if the localised electron comes out too deep, it comes out too near the conduction band. The crossing (+1/−1) doesn't depend on that, and lies 1.54 eV above the valence-band top.", "At a charge of +1, it has 7 S at 2.42 to 2.66 Å, where Hf had 7 S at 2.50 to 2.69 Å. At a charge of −1, with two unpaired electrons and 84% of the atoms' spin on one Nb, it has 7 S at 2.53 to 2.75 Å, where Hf had 7 S at 2.50 to 2.69 Å. At a charge of 0 the defect has the localised electron. 73% of its orbital is on one Nb. The Nb's 7 bonds to S, of 2.42 to 2.66 Å, change by between −0.02 and +0.10 Å.", "These energies put the crystal 25 meV per atom above its competing phases of other formulas, which is within the functional's error, so it is taken as level with them, which narrows the chemical potentials' range or fixes them.", "At a charge of 0 the defect can capture a hole from the valence-band top, which frees 1.29 eV. The atoms then move, by 1.8 amu^½ Å in mass-weighted distance, and give 0.25 eV to phonons, so the emission peaks at 1.04 eV. Of that relaxation, 0.12 eV is the correction for the cell's size, mostly for the ions' polarisation beyond it. The motion and its forces are only those within the cell. By the forces that set off that motion, the phonons' mean energy is 30 meV, and so the Huang–Rhys factor is 8.3. That makes the band 0.20 eV wide at half its height in the cold, and 0.28 eV at 300 K. The two states' parabolas cross 1.1 eV up, which is the classical barrier to capture without light. Any error in HSE06's gap passes into these energies. Stiff modes rule the phonons' mean energy, so the Huang–Rhys factor is a lower bound. In our tests in GaN, this method's emission peaks were 0.15 to 0.9 eV too low.", "These numbers aren't settled, and are only for information. Counted from the valence-band top, the runs put the level (0/−1) at 1.80 eV.", "With the Fermi level less than 0.60 eV above the valence-band top its energy is below zero, so it would form until it had pushed the Fermi level back.", "The charge 0 is stable by only 0.25 eV, which is within this method's error, so it may not be stable at all. Each charge's spin was chosen at a k-point that splits degenerate levels, and in PBEsol unless another came close there, so a higher one may be the true one. Only the nearest neighbours are listed, so longer bonds may be left out."], "on_the_method": {"known_error": "Twenty donors' levels were 0.15 eV from measured ones on average, but the seven deeper than 0.1 eV were 0.4 off and the worst 1.4; formation energies were 0.5 eV off for Schottky and Frenkel pairs, nearly all in halides, and a like calculation of neutral oxygen vacancies was 0.8 eV off."}}, "run_times": {"this_property": ["Our DFT code, r²SCAN single point (32 atoms, 18 k-points): 33 s on 4 vCPUs (Intel Xeon).", "Our DFT code, HSE06 single point (32 atoms, 18 k-points): 3.0 min on 32 vCPUs (Intel Xeon).", "Our DFT code, r²SCAN single point with band energies (32 atoms, 32 k-points, bands at 4 k-points): 16 s on 16 vCPUs (AMD EPYC).", "Our DFT code, r²SCAN DFPT Γ-point phonons, permittivity and Born charges with their ground state (32 atoms, 24 k-points, 144-point k-mesh for the field's response in a reduced basis): 31 min on 16 vCPUs (AMD EPYC).", "pydefect, finite-size charge corrections, 17 runs: 2 to 4 s each on 4 vCPUs (AMD EPYC), summing to 52 s.", "Its runs, timed or not, include those on the perfect crystal, and any on an element, but not those behind its hull of competing phases."]}}